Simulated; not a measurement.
{"material": "amorphous Y₀.₈Ti₀.₂O₁.₆ on 4H-SiC", "family": "amorphous insulators on GaN and silicon carbide", "design": {"channel": "4H-SiC", "host": "Y", "guest": "Ti", "share": 0.2, "nitrogen": 0}, "what": "one periodic stack of amorphous Y₀.₈Ti₀.₂O₁.₆ and 4H-SiC(0001), with two interfaces", "formula": "Ti7Y28C120H24O68Si120", "method": "Quenched from the melt with the learned potential PET-MAD, and partly relaxed in r²SCAN with the channel's inner planes held. The barriers use this stack's line-up, HSE06 edges for the channel, and dielectric-dependent PBE0 edges for the vibrating glass. The channel is two mirrored halves, whose backs are capped with hydrogen and face each other across a gap.", "check_against_measurements": {"summary": "Barriers for holes were compared with 18 photoemission values from three groups, mostly of simple oxides on GaN. A change of insulator within one group's values was 0.63 eV off, against 1.03 eV for predicting no change, but among the metal oxides alone it was hardly better than predicting no change. Barriers for electrons failed the same check (1.6 eV off, no better than no change), and oxynitrides, the interface's own dipole and the other properties are unchecked.", "properties": {"barrier for holes": {"bar": "missed, with an error in a change of 0.63 eV, where 0.5 was allowed and predicting no change gives 1.03", "least_change_taken_as_resolved": "0.65 eV"}}, "failed": {"barrier for electrons": "an error in a change of 1.63 eV, against a bar of 0.50 and 1.60 for predicting no change"}}, "known_limit": "Against 12 measured cases on GaN and SiC, ten of this method's conduction edges were within about 0.8 eV, as often high as low. MgO's was about 3 eV too low, and that of an oxide of Al and Ti 1.5 eV too high. So a change in the barrier for electrons between insulators was no better than predicting none.", "caveats": ["By our own rule, a cell is partly crystallised if its cations' strongest Bragg peak is over half a perfect crystal's. Glassy ones have 0.15 to 0.4 of it, and some lie between.", "The hybrid's gaps of these glasses can miss those of real films by about 2 eV either way. Silica's is 9.9 eV against a measured 8.9 (Afanas'ev and Stesmans, 2000), and MgO's barriers on GaN are 2.3 eV for holes and 0.1 for electrons, against a measured 1.2 and 2.8 (Supardan and colleagues, 2019)."], "quench_ps": 13.8, "partly_crystallised": false, "strongest_bragg_peak_of_the_cations": 0.413, "barriers_ev": {"electrons": 0.51, "holes": 1.862}, "r2scan_gap_at_one_k_point_ev": 1.51, "largest_force_left_ev_angstrom": 0.362, "structure_from_learned_potential": {"lattice_angstrom": [[9.228, 5.328, 0.0], [-9.228, 5.328, 0.0], [0.0, 0.0, 45.126]], "sites_fractional": [["Si", 0.0003, 0.4985, 0.6098], ["Si", 0.1723, 0.8332, 0.6093], ["Si", 0.0056, 0.0031, 0.6086], ["Si", 0.1728, 0.3353, 0.6075], ["Si", 0.3327, 0.6632, 0.608], ["Si", 0.3406, 0.1688, 0.6075], ["Si", 0.503, 0.4969, 0.6078], ["Si", 0.6699, 0.8311, 0.6075], ["Si", 0.5017, 0.9987, 0.6048], ["Si", 0.6677, 0.3278, 0.6072], ["Si", 0.8366, 0.6655, 0.608], ["Si", 0.8318, 0.1625, 0.6088], ["C", 0.1673, 0.6653, 0.5941], ["C", 0.3348, 0.9986, 0.5931], ["C", 0.1708, 0.1672, 0.5935], ["C", 0.338, 0.5007, 0.5932], ["C", 0.5014, 0.8299, 0.5936], ["C", 0.504, 0.3333, 0.5926], ["C", 0.6693, 0.6651, 0.5935], ["C", 0.8365, 0.9988, 0.5938], ["C", 0.669, 0.1638, 0.5925], ["C", 0.8351, 0.4983, 0.5938], ["C", 0.0044, 0.8342, 0.5947], ["C", 0.0006, 0.3314, 0.5947], ["Si", 0.1662, 0.6662, 0.5523], ["Si", 0.3333, 0.9995, 0.5515], ["Si", 0.1671, 0.1667, 0.5519], ["Si", 0.3341, 0.5001, 0.5517], ["Si", 0.5, 0.8329, 0.5516], ["Si", 0.5006, 0.3336, 0.5515], ["Si", 0.667, 0.6662, 0.5518], ["Si", 0.8342, 0.0001, 0.552], ["Si", 0.667, 0.1662, 0.5512], ["Si", 0.8339, 0.4999, 0.5521], ["Si", 0.0009, 0.8335, 0.5524], ["Si", 0.9998, 0.3331, 0.5525], ["C", 0.1667, 0.5, 0.5377], ["C", 0.3333, 0.8333, 0.5377], ["C", 0.1667, 1.0, 0.5377], ["C", 0.3333, 0.3333, 0.5377], ["C", 0.5, 0.6667, 0.5377], ["C", 0.5, 0.1667, 0.5377], ["C", 0.6667, 0.5, 0.5377], ["C", 0.8333, 0.8333, 0.5377], ["C", 0.6667, 1.0, 0.5377], ["C", 0.8333, 0.3333, 0.5377], ["C", 0.0, 0.6667, 0.5377], ["C", 0.0, 0.1667, 0.5377], ["Si", 0.1667, 0.5, 0.4957], ["Si", 0.3333, 0.8333, 0.4957], ["Si", 0.1667, 1.0, 0.4957], ["Si", 0.3333, 0.3333, 0.4957], ["Si", 0.5, 0.6667, 0.4957], ["Si", 0.5, 0.1667, 0.4957], ["Si", 0.6667, 0.5, 0.4957], ["Si", 0.8333, 0.8333, 0.4957], ["Si", 0.6667, 1.0, 0.4957], ["Si", 0.8333, 0.3333, 0.4957], ["Si", 0.0, 0.6667, 0.4957], ["Si", 0.0, 0.1667, 0.4957], ["C", 0.1667, 0.6667, 0.4817], ["C", 0.3333, 0.0, 0.4817], ["C", 0.1667, 0.1667, 0.4817], ["C", 0.3333, 0.5, 0.4817], ["C", 0.5, 0.8333, 0.4817], ["C", 0.5, 0.3333, 0.4817], ["C", 0.6667, 0.6667, 0.4817], ["C", 0.8333, 0.0, 0.4817], ["C", 0.6667, 0.1667, 0.4817], ["C", 0.8333, 0.5, 0.4817], ["C", 0.0, 0.8333, 0.4817], ["C", 0.0, 0.3333, 0.4817], ["Si", 0.1667, 0.6667, 0.4399], ["Si", 0.3333, 0.0, 0.4399], ["Si", 0.1667, 0.1667, 0.4399], ["Si", 0.3333, 0.5, 0.4399], ["Si", 0.5, 0.8333, 0.4399], ["Si", 0.5, 0.3333, 0.4399], ["Si", 0.6667, 0.6667, 0.4399], ["Si", 0.8333, 0.0, 0.4399], ["Si", 0.6667, 0.1667, 0.4399], ["Si", 0.8333, 0.5, 0.4399], ["Si", 0.0, 0.8333, 0.4399], ["Si", 0.0, 0.3333, 0.4399], ["C", 1.0, 0.5, 0.4261], ["C", 0.1667, 0.8333, 0.4261], ["C", 0.0, 0.0, 0.4261], ["C", 0.1667, 0.3333, 0.4261], ["C", 0.3333, 0.6667, 0.4261], ["C", 0.3333, 0.1667, 0.4261], ["C", 0.5, 0.5, 0.4261], ["C", 0.6667, 0.8333, 0.4261], ["C", 0.5, 1.0, 0.4261], ["C", 0.6667, 0.3333, 0.4261], ["C", 0.8333, 0.6667, 0.4261], ["C", 0.8333, 0.1667, 0.4261], ["Si", 1.0, 0.5, 0.3841], ["Si", 0.1667, 0.8333, 0.3841], ["Si", 0.0, 0.0, 0.3841], ["Si", 0.1667, 0.3333, 0.3841], ["Si", 0.3333, 0.6667, 0.3841], ["Si", 0.3333, 0.1667, 0.3841], ["Si", 0.5, 0.5, 0.3841], ["Si", 0.6667, 0.8333, 0.3841], ["Si", 0.5, 1.0, 0.3841], ["Si", 0.6667, 0.3333, 0.3841], ["Si", 0.8333, 0.6667, 0.3841], ["Si", 0.8333, 0.1667, 0.3841], ["C", 0.1667, 0.6667, 0.3701], ["C", 0.3333, 0.0, 0.3701], ["C", 0.1667, 0.1667, 0.3701], ["C", 0.3333, 0.5, 0.3701], ["C", 0.5, 0.8333, 0.3701], ["C", 0.5, 0.3333, 0.3701], ["C", 0.6667, 0.6667, 0.3701], ["C", 0.8333, 0.0, 0.3701], ["C", 0.6667, 0.1667, 0.3701], ["C", 0.8333, 0.5, 0.3701], ["C", 0.0, 0.8333, 0.3701], ["C", 0.0, 0.3333, 0.3701], ["H", 0.1667, 0.6667, 0.3464], ["H", 0.3333, 0.0, 0.3464], ["H", 0.1667, 0.1667, 0.3464], ["H", 0.3333, 0.5, 0.3464], ["H", 0.5, 0.8333, 0.3464], ["H", 0.5, 0.3333, 0.3464], ["H", 0.6667, 0.6667, 0.3464], ["H", 0.8333, 0.0, 0.3464], ["H", 0.6667, 0.1667, 0.3464], ["H", 0.8333, 0.5, 0.3464], ["H", 0.0, 0.8333, 0.3464], ["H", 0.0, 0.3333, 0.3464], ["Si", 0.9997, 0.5041, 0.0087], ["Si", 0.163, 0.8377, 0.998], ["Si", 0.9974, 0.0051, 0.9987], ["Si", 0.1708, 0.3402, 0.9987], ["Si", 0.3284, 0.666, 0.9995], ["Si", 0.334, 0.1723, 0.9983], ["Si", 0.5019, 0.5083, 0.0002], ["Si", 0.6667, 0.8419, 0.9988], ["Si", 0.4947, 0.002, 0.9993], ["Si", 0.6641, 0.3377, 0.9991], ["Si", 0.8342, 0.6729, 0.0015], ["Si", 0.8333, 0.177, 0.9999], ["C", 0.1659, 0.6723, 0.0141], ["C", 0.3296, 0.0029, 0.0132], ["C", 0.166, 0.171, 0.0126], ["C", 0.334, 0.5042, 0.014], ["C", 0.4963, 0.8347, 0.0131], ["C", 0.5001, 0.339, 0.0137], ["C", 0.6678, 0.6744, 0.014], ["C", 0.8328, 0.0076, 0.0134], ["C", 0.6634, 0.1707, 0.0132], ["C", 0.8312, 0.5021, 0.0144], ["C", 0.9999, 0.8393, 0.0139], ["C", 0.0035, 0.3387, 0.0145], ["Si", 0.1675, 0.6687, 0.0566], ["Si", 0.3324, 0.0008, 0.0551], ["Si", 0.1669, 0.1673, 0.055], ["Si", 0.3339, 0.5005, 0.0557], ["Si", 0.4997, 0.8335, 0.0552], ["Si", 0.4995, 0.3337, 0.0555], ["Si", 0.6667, 0.6686, 0.0558], ["Si", 0.833, 0.0008, 0.0553], ["Si", 0.6653, 0.1668, 0.0554], ["Si", 0.832, 0.4999, 0.0569], ["Si", 0.0005, 0.8354, 0.0556], ["Si", 0.0009, 0.3332, 0.0567], ["C", 0.1667, 0.5, 0.0696], ["C", 0.3333, 0.8333, 0.0696], ["C", 0.1667, 1.0, 0.0696], ["C", 0.3333, 0.3333, 0.0696], ["C", 0.5, 0.6667, 0.0696], ["C", 0.5, 0.1667, 0.0696], ["C", 0.6667, 0.5, 0.0696], ["C", 0.8333, 0.8333, 0.0696], ["C", 0.6667, 1.0, 0.0696], ["C", 0.8333, 0.3333, 0.0696], ["C", 0.0, 0.6667, 0.0696], ["C", 0.0, 0.1667, 0.0696], ["Si", 0.1667, 0.5, 0.1116], ["Si", 0.3333, 0.8333, 0.1116], ["Si", 0.1667, 1.0, 0.1116], ["Si", 0.3333, 0.3333, 0.1116], ["Si", 0.5, 0.6667, 0.1116], ["Si", 0.5, 0.1667, 0.1116], ["Si", 0.6667, 0.5, 0.1116], ["Si", 0.8333, 0.8333, 0.1116], ["Si", 0.6667, 1.0, 0.1116], ["Si", 0.8333, 0.3333, 0.1116], ["Si", 0.0, 0.6667, 0.1116], ["Si", 0.0, 0.1667, 0.1116], ["C", 0.1667, 0.6667, 0.1256], ["C", 0.3333, 0.0, 0.1256], ["C", 0.1667, 0.1667, 0.1256], ["C", 0.3333, 0.5, 0.1256], ["C", 0.5, 0.8333, 0.1256], ["C", 0.5, 0.3333, 0.1256], ["C", 0.6667, 0.6667, 0.1256], ["C", 0.8333, 0.0, 0.1256], ["C", 0.6667, 0.1667, 0.1256], ["C", 0.8333, 0.5, 0.1256], ["C", 0.0, 0.8333, 0.1256], ["C", 0.0, 0.3333, 0.1256], ["Si", 0.1667, 0.6667, 0.1674], ["Si", 0.3333, 0.0, 0.1674], ["Si", 0.1667, 0.1667, 0.1674], ["Si", 0.3333, 0.5, 0.1674], ["Si", 0.5, 0.8333, 0.1674], ["Si", 0.5, 0.3333, 0.1674], ["Si", 0.6667, 0.6667, 0.1674], ["Si", 0.8333, 0.0, 0.1674], ["Si", 0.6667, 0.1667, 0.1674], ["Si", 0.8333, 0.5, 0.1674], ["Si", 0.0, 0.8333, 0.1674], ["Si", 0.0, 0.3333, 0.1674], ["C", 1.0, 0.5, 0.1812], ["C", 0.1667, 0.8333, 0.1812], ["C", 0.0, 0.0, 0.1812], ["C", 0.1667, 0.3333, 0.1812], ["C", 0.3333, 0.6667, 0.1812], ["C", 0.3333, 0.1667, 0.1812], ["C", 0.5, 0.5, 0.1812], ["C", 0.6667, 0.8333, 0.1812], ["C", 0.5, 1.0, 0.1812], ["C", 0.6667, 0.3333, 0.1812], ["C", 0.8333, 0.6667, 0.1812], ["C", 0.8333, 0.1667, 0.1812], ["Si", 1.0, 0.5, 0.2232], ["Si", 0.1667, 0.8333, 0.2232], ["Si", 0.0, 0.0, 0.2232], ["Si", 0.1667, 0.3333, 0.2232], ["Si", 0.3333, 0.6667, 0.2232], ["Si", 0.3333, 0.1667, 0.2232], ["Si", 0.5, 0.5, 0.2232], ["Si", 0.6667, 0.8333, 0.2232], ["Si", 0.5, 1.0, 0.2232], ["Si", 0.6667, 0.3333, 0.2232], ["Si", 0.8333, 0.6667, 0.2232], ["Si", 0.8333, 0.1667, 0.2232], ["C", 0.1667, 0.6667, 0.2372], ["C", 0.3333, 0.0, 0.2372], ["C", 0.1667, 0.1667, 0.2372], ["C", 0.3333, 0.5, 0.2372], ["C", 0.5, 0.8333, 0.2372], ["C", 0.5, 0.3333, 0.2372], ["C", 0.6667, 0.6667, 0.2372], ["C", 0.8333, 0.0, 0.2372], ["C", 0.6667, 0.1667, 0.2372], ["C", 0.8333, 0.5, 0.2372], ["C", 0.0, 0.8333, 0.2372], ["C", 0.0, 0.3333, 0.2372], ["H", 0.1667, 0.6667, 0.2609], ["H", 0.3333, 0.0, 0.2609], ["H", 0.1667, 0.1667, 0.2609], ["H", 0.3333, 0.5, 0.2609], ["H", 0.5, 0.8333, 0.2609], ["H", 0.5, 0.3333, 0.2609], ["H", 0.6667, 0.6667, 0.2609], ["H", 0.8333, 0.0, 0.2609], ["H", 0.6667, 0.1667, 0.2609], ["H", 0.8333, 0.5, 0.2609], ["H", 0.0, 0.8333, 0.2609], ["H", 0.0, 0.3333, 0.2609], ["O", 0.0877, 0.5913, 0.8241], ["Y", 0.6455, 0.8116, 0.8116], ["Y", 0.8234, 0.2058, 0.8043], ["O", 0.6663, 0.3563, 0.9627], ["O", 0.3036, 0.664, 0.9014], ["O", 0.6699, 0.8312, 0.6436], ["Y", 0.5347, 0.4178, 0.8638], ["O", 0.8725, 0.6632, 0.7616], ["O", 0.292, 0.1049, 0.9047], ["Y", 0.2844, 0.2956, 0.9258], ["O", 0.8649, 0.289, 0.8547], ["O", 0.833, 0.6657, 0.6443], ["O", 0.1829, 0.2073, 0.6961], ["O", 0.8448, 0.8035, 0.8219], ["Y", 0.5184, 0.1718, 0.9294], ["O", 0.1772, 0.3546, 0.9629], ["O", 0.0712, 0.2796, 0.8203], ["Y", 0.907, 0.641, 0.8118], ["Y", 0.1073, 0.8542, 0.7458], ["O", 0.363, 0.4554, 0.8831], ["Y", 0.6819, 0.4756, 0.6708], ["O", 0.6169, 0.035, 0.9121], ["Y", 0.7985, 0.7841, 0.872], ["O", 0.1113, 0.8497, 0.7992], ["O", 0.7163, 0.4439, 0.7172], ["O", 0.7691, 0.0017, 0.8458], ["O", 0.0233, 0.845, 0.7003], ["O", 0.075, 0.2844, 0.9085], ["Ti", 0.4783, 0.069, 0.7429], ["Y", 0.3408, 0.6636, 0.7423], ["O", 0.7641, 0.6554, 0.9132], ["O", 0.9166, 0.9783, 0.9], ["O", 0.8093, 0.0091, 0.6975], ["O", 0.5819, 0.6358, 0.8478], ["O", 0.567, 0.0324, 0.7129], ["O", 0.1475, 0.8233, 0.9625], ["O", 0.626, 0.2643, 0.8821], ["O", 0.3047, 0.6539, 0.9638], ["O", 0.5065, 0.4906, 0.644], ["O", 0.5881, 0.7698, 0.8972], ["Y", 0.2824, 0.237, 0.7384], ["Ti", 0.4397, 0.6553, 0.8736], ["O", 0.3453, 0.1849, 0.9625], ["Y", 0.1227, 0.4922, 0.9272], ["O", 0.6752, 0.1541, 0.7623], ["Y", 0.989, 0.8298, 0.9322], ["Y", 0.2055, 0.0323, 0.6755], ["O", 0.4075, 0.7433, 0.6969], ["O", 0.985, 0.9989, 0.9624], ["O", 0.4609, 0.7973, 0.8421], ["O", 0.0042, 0.392, 0.7747], ["Y", 0.2897, 0.8142, 0.8135], ["O", 0.8263, 0.0177, 0.786], ["Y", 0.4718, 0.8149, 0.9338], ["Ti", 0.575, 0.2675, 0.7972], ["O", 0.515, 0.5245, 0.9638], ["Y", 0.6388, 0.5872, 0.7397], ["O", 0.6659, 0.3133, 0.6425], ["Y", 0.8426, 0.8377, 0.676], ["Ti", 0.8191, 0.404, 0.8763], ["O", 0.6493, 0.6487, 0.6955], ["Y", 0.1585, 0.6581, 0.6779], ["Y", 0.3695, 0.5218, 0.6781], ["Ti", 0.2016, 0.9888, 0.8722], ["O", 0.6669, 0.8571, 0.9626], ["O", 0.3358, 0.9587, 0.854], ["O", 0.1854, 0.8407, 0.6455], ["O", 0.1263, 0.0775, 0.8492], ["O", 0.0461, 0.8229, 0.8849], ["O", 0.3043, 0.61, 0.7914], ["O", 0.4839, 0.3282, 0.8202], ["Y", 0.5931, 0.9495, 0.671], ["O", 0.0013, 0.5042, 0.6457], ["O", 0.8492, 0.2091, 0.9649], ["Y", 0.8273, 0.0499, 0.9339], ["O", 0.1464, 0.4593, 0.6953], ["O", 0.3517, 0.1669, 0.6427], ["O", 0.8176, 0.1493, 0.6447], ["O", 0.3313, 0.6618, 0.644], ["Y", 0.8923, 0.4781, 0.7455], ["Y", 0.5874, 0.0356, 0.8625], ["O", 0.5954, 0.766, 0.7601], ["O", 0.4857, 0.9994, 0.9634], ["O", 0.3978, 0.482, 0.732], ["O", 0.5259, 0.3829, 0.9166], ["O", 0.7672, 0.409, 0.7937], ["O", 0.1075, 0.0608, 0.7603], ["O", 0.3161, 0.051, 0.7204], ["O", 0.788, 0.5397, 0.8565], ["O", 0.3734, 0.8979, 0.7642], ["Ti", 0.1307, 0.4657, 0.8047], ["O", 0.5885, 0.1251, 0.8182], ["Y", 0.0263, 0.0151, 0.8041], ["Y", 0.0158, 0.2423, 0.6755], ["Y", 0.9946, 0.175, 0.8662], ["O", 0.4738, 0.2362, 0.7615], ["O", 0.1185, 0.6563, 0.7314], ["O", 0.9241, 0.47, 0.9097], ["Ti", 0.6613, 0.5219, 0.9408], ["Y", 0.7236, 0.9904, 0.7423], ["O", 0.0115, 0.0102, 0.6452], ["O", 0.1863, 0.3459, 0.6431], ["O", 0.8314, 0.6604, 0.9658]]}, "structure_after_r2scan": {"lattice_angstrom": [[9.228, 5.328, 0.0], [-9.228, 5.328, 0.0], [0.0, 0.0, 45.126]], "sites_fractional": [["Si", 0.9989, 0.4975, 0.6085], ["Si", 0.1696, 0.8285, 0.6091], ["Si", 0.0053, 0.0007, 0.6085], ["Si", 0.1666, 0.3315, 0.6073], ["Si", 0.332, 0.6644, 0.6084], ["Si", 0.339, 0.1694, 0.6077], ["Si", 0.4974, 0.4969, 0.6085], ["Si", 0.6751, 0.833, 0.6071], ["Si", 0.5015, 0.9999, 0.5991], ["Si", 0.667, 0.33, 0.6065], ["Si", 0.8325, 0.6611, 0.6076], ["Si", 0.8332, 0.1631, 0.6077], ["C", 0.1677, 0.6646, 0.5938], ["C", 0.333, 0.9979, 0.5934], ["C", 0.1698, 0.1657, 0.5937], ["C", 0.3337, 0.4998, 0.5939], ["C", 0.5031, 0.8317, 0.5944], ["C", 0.5018, 0.3341, 0.5931], ["C", 0.6662, 0.6632, 0.5937], ["C", 0.8382, 0.9993, 0.5933], ["C", 0.6684, 0.1651, 0.5922], ["C", 0.8338, 0.4974, 0.5931], ["C", 0.0023, 0.8311, 0.5951], ["C", 0.9994, 0.3314, 0.5937], ["Si", 0.1661, 0.6656, 0.5521], ["Si", 0.3323, 0.9996, 0.5509], ["Si", 0.1669, 0.1667, 0.552], ["Si", 0.3329, 0.4996, 0.552], ["Si", 0.5004, 0.8325, 0.551], ["Si", 0.5002, 0.3344, 0.5517], ["Si", 0.6667, 0.6655, 0.5519], ["Si", 0.8353, 0.0001, 0.5518], ["Si", 0.6676, 0.1672, 0.5504], ["Si", 0.8335, 0.5, 0.5517], ["Si", 0.0002, 0.8325, 0.5525], ["Si", 0.0, 0.333, 0.5521], ["C", 0.1667, 0.5, 0.5377], ["C", 0.3333, 0.8333, 0.5377], ["C", 0.1667, 1.0, 0.5377], ["C", 0.3333, 0.3333, 0.5377], ["C", 0.5, 0.6667, 0.5377], ["C", 0.5, 0.1667, 0.5377], ["C", 0.6667, 0.5, 0.5377], ["C", 0.8333, 0.8333, 0.5377], ["C", 0.6667, 1.0, 0.5377], ["C", 0.8333, 0.3333, 0.5377], ["C", 0.0, 0.6667, 0.5377], ["C", 0.0, 0.1667, 0.5377], ["Si", 0.1667, 0.5, 0.4957], ["Si", 0.3333, 0.8333, 0.4957], ["Si", 0.1667, 1.0, 0.4957], ["Si", 0.3333, 0.3333, 0.4957], ["Si", 0.5, 0.6667, 0.4957], ["Si", 0.5, 0.1667, 0.4957], ["Si", 0.6667, 0.5, 0.4957], ["Si", 0.8333, 0.8333, 0.4957], ["Si", 0.6667, 1.0, 0.4957], ["Si", 0.8333, 0.3333, 0.4957], ["Si", 0.0, 0.6667, 0.4957], ["Si", 0.0, 0.1667, 0.4957], ["C", 0.1667, 0.6667, 0.4817], ["C", 0.3333, 0.0, 0.4817], ["C", 0.1667, 0.1667, 0.4817], ["C", 0.3333, 0.5, 0.4817], ["C", 0.5, 0.8333, 0.4817], ["C", 0.5, 0.3333, 0.4817], ["C", 0.6667, 0.6667, 0.4817], ["C", 0.8333, 0.0, 0.4817], ["C", 0.6667, 0.1667, 0.4817], ["C", 0.8333, 0.5, 0.4817], ["C", 0.0, 0.8333, 0.4817], ["C", 0.0, 0.3333, 0.4817], ["Si", 0.1667, 0.6667, 0.4399], ["Si", 0.3333, 0.0, 0.4399], ["Si", 0.1667, 0.1667, 0.4399], ["Si", 0.3333, 0.5, 0.4399], ["Si", 0.5, 0.8333, 0.4399], ["Si", 0.5, 0.3333, 0.4399], ["Si", 0.6667, 0.6667, 0.4399], ["Si", 0.8333, 0.0, 0.4399], ["Si", 0.6667, 0.1667, 0.4399], ["Si", 0.8333, 0.5, 0.4399], ["Si", 0.0, 0.8333, 0.4399], ["Si", 0.0, 0.3333, 0.4399], ["C", 1.0, 0.5, 0.4261], ["C", 0.1667, 0.8333, 0.4261], ["C", 0.0, 0.0, 0.4261], ["C", 0.1667, 0.3333, 0.4261], ["C", 0.3333, 0.6667, 0.4261], ["C", 0.3333, 0.1667, 0.4261], ["C", 0.5, 0.5, 0.4261], ["C", 0.6667, 0.8333, 0.4261], ["C", 0.5, 1.0, 0.4261], ["C", 0.6667, 0.3333, 0.4261], ["C", 0.8333, 0.6667, 0.4261], ["C", 0.8333, 0.1667, 0.4261], ["Si", 1.0, 0.5, 0.3841], ["Si", 0.1667, 0.8333, 0.3841], ["Si", 0.0, 0.0, 0.3841], ["Si", 0.1667, 0.3333, 0.3841], ["Si", 0.3333, 0.6667, 0.3841], ["Si", 0.3333, 0.1667, 0.3841], ["Si", 0.5, 0.5, 0.3841], ["Si", 0.6667, 0.8333, 0.3841], ["Si", 0.5, 1.0, 0.3841], ["Si", 0.6667, 0.3333, 0.3841], ["Si", 0.8333, 0.6667, 0.3841], ["Si", 0.8333, 0.1667, 0.3841], ["C", 0.1667, 0.6667, 0.3701], ["C", 0.3333, 0.0, 0.3701], ["C", 0.1667, 0.1667, 0.3701], ["C", 0.3333, 0.5, 0.3701], ["C", 0.5, 0.8333, 0.3701], ["C", 0.5, 0.3333, 0.3701], ["C", 0.6667, 0.6667, 0.3701], ["C", 0.8333, 0.0, 0.3701], ["C", 0.6667, 0.1667, 0.3701], ["C", 0.8333, 0.5, 0.3701], ["C", 0.0, 0.8333, 0.3701], ["C", 0.0, 0.3333, 0.3701], ["H", 0.1667, 0.6667, 0.3464], ["H", 0.3333, 0.0, 0.3464], ["H", 0.1667, 0.1667, 0.3464], ["H", 0.3333, 0.5, 0.3464], ["H", 0.5, 0.8333, 0.3464], ["H", 0.5, 0.3333, 0.3464], ["H", 0.6667, 0.6667, 0.3464], ["H", 0.8333, 0.0, 0.3464], ["H", 0.6667, 0.1667, 0.3464], ["H", 0.8333, 0.5, 0.3464], ["H", 0.0, 0.8333, 0.3464], ["H", 0.0, 0.3333, 0.3464], ["Si", 0.9989, 0.5021, 0.0087], ["Si", 0.1616, 0.8346, 0.9981], ["Si", 0.9971, 0.0023, 0.9987], ["Si", 0.1702, 0.337, 0.9987], ["Si", 0.3263, 0.6625, 0.9996], ["Si", 0.3333, 0.1687, 0.9985], ["Si", 0.5008, 0.5056, 0.0002], ["Si", 0.6661, 0.8387, 0.999], ["Si", 0.4936, 0.9978, 0.9993], ["Si", 0.663, 0.3341, 0.9993], ["Si", 0.8322, 0.67, 0.0015], ["Si", 0.8324, 0.1749, 0.9997], ["C", 0.1648, 0.6702, 0.0143], ["C", 0.3292, 0.0001, 0.0132], ["C", 0.1656, 0.1683, 0.0126], ["C", 0.333, 0.5013, 0.014], ["C", 0.4956, 0.8317, 0.0131], ["C", 0.4993, 0.3367, 0.0136], ["C", 0.6666, 0.6717, 0.0141], ["C", 0.8324, 0.0056, 0.0133], ["C", 0.6624, 0.1677, 0.0132], ["C", 0.8303, 0.4998, 0.0143], ["C", 0.9983, 0.8364, 0.0138], ["C", 0.0027, 0.3366, 0.0143], ["Si", 0.1672, 0.6681, 0.0566], ["Si", 0.3321, 0.0001, 0.055], ["Si", 0.1668, 0.1668, 0.0549], ["Si", 0.3338, 0.5, 0.0556], ["Si", 0.4994, 0.8326, 0.0551], ["Si", 0.4993, 0.3332, 0.0553], ["Si", 0.6665, 0.6683, 0.0557], ["Si", 0.8328, 0.0005, 0.0552], ["Si", 0.6649, 0.1661, 0.0553], ["Si", 0.8319, 0.4995, 0.0568], ["Si", 0.0001, 0.8349, 0.0555], ["Si", 0.0009, 0.3331, 0.0566], ["C", 0.1667, 0.5, 0.0696], ["C", 0.3333, 0.8333, 0.0696], ["C", 0.1667, 1.0, 0.0696], ["C", 0.3333, 0.3333, 0.0696], ["C", 0.5, 0.6667, 0.0696], ["C", 0.5, 0.1667, 0.0696], ["C", 0.6667, 0.5, 0.0696], ["C", 0.8333, 0.8333, 0.0696], ["C", 0.6667, 1.0, 0.0696], ["C", 0.8333, 0.3333, 0.0696], ["C", 0.0, 0.6667, 0.0696], ["C", 0.0, 0.1667, 0.0696], ["Si", 0.1667, 0.5, 0.1116], ["Si", 0.3333, 0.8333, 0.1116], ["Si", 0.1667, 1.0, 0.1116], ["Si", 0.3333, 0.3333, 0.1116], ["Si", 0.5, 0.6667, 0.1116], ["Si", 0.5, 0.1667, 0.1116], ["Si", 0.6667, 0.5, 0.1116], ["Si", 0.8333, 0.8333, 0.1116], ["Si", 0.6667, 1.0, 0.1116], ["Si", 0.8333, 0.3333, 0.1116], ["Si", 0.0, 0.6667, 0.1116], ["Si", 0.0, 0.1667, 0.1116], ["C", 0.1667, 0.6667, 0.1256], ["C", 0.3333, 0.0, 0.1256], ["C", 0.1667, 0.1667, 0.1256], ["C", 0.3333, 0.5, 0.1256], ["C", 0.5, 0.8333, 0.1256], ["C", 0.5, 0.3333, 0.1256], ["C", 0.6667, 0.6667, 0.1256], ["C", 0.8333, 0.0, 0.1256], ["C", 0.6667, 0.1667, 0.1256], ["C", 0.8333, 0.5, 0.1256], ["C", 0.0, 0.8333, 0.1256], ["C", 0.0, 0.3333, 0.1256], ["Si", 0.1667, 0.6667, 0.1674], ["Si", 0.3333, 0.0, 0.1674], ["Si", 0.1667, 0.1667, 0.1674], ["Si", 0.3333, 0.5, 0.1674], ["Si", 0.5, 0.8333, 0.1674], ["Si", 0.5, 0.3333, 0.1674], ["Si", 0.6667, 0.6667, 0.1674], ["Si", 0.8333, 0.0, 0.1674], ["Si", 0.6667, 0.1667, 0.1674], ["Si", 0.8333, 0.5, 0.1674], ["Si", 0.0, 0.8333, 0.1674], ["Si", 0.0, 0.3333, 0.1674], ["C", 1.0, 0.5, 0.1812], ["C", 0.1667, 0.8333, 0.1812], ["C", 0.0, 0.0, 0.1812], ["C", 0.1667, 0.3333, 0.1812], ["C", 0.3333, 0.6667, 0.1812], ["C", 0.3333, 0.1667, 0.1812], ["C", 0.5, 0.5, 0.1812], ["C", 0.6667, 0.8333, 0.1812], ["C", 0.5, 1.0, 0.1812], ["C", 0.6667, 0.3333, 0.1812], ["C", 0.8333, 0.6667, 0.1812], ["C", 0.8333, 0.1667, 0.1812], ["Si", 1.0, 0.5, 0.2232], ["Si", 0.1667, 0.8333, 0.2232], ["Si", 0.0, 0.0, 0.2232], ["Si", 0.1667, 0.3333, 0.2232], ["Si", 0.3333, 0.6667, 0.2232], ["Si", 0.3333, 0.1667, 0.2232], ["Si", 0.5, 0.5, 0.2232], ["Si", 0.6667, 0.8333, 0.2232], ["Si", 0.5, 1.0, 0.2232], ["Si", 0.6667, 0.3333, 0.2232], ["Si", 0.8333, 0.6667, 0.2232], ["Si", 0.8333, 0.1667, 0.2232], ["C", 0.1667, 0.6667, 0.2372], ["C", 0.3333, 0.0, 0.2372], ["C", 0.1667, 0.1667, 0.2372], ["C", 0.3333, 0.5, 0.2372], ["C", 0.5, 0.8333, 0.2372], ["C", 0.5, 0.3333, 0.2372], ["C", 0.6667, 0.6667, 0.2372], ["C", 0.8333, 0.0, 0.2372], ["C", 0.6667, 0.1667, 0.2372], ["C", 0.8333, 0.5, 0.2372], ["C", 0.0, 0.8333, 0.2372], ["C", 0.0, 0.3333, 0.2372], ["H", 0.1667, 0.6667, 0.2609], ["H", 0.3333, 0.0, 0.2609], ["H", 0.1667, 0.1667, 0.2609], ["H", 0.3333, 0.5, 0.2609], ["H", 0.5, 0.8333, 0.2609], ["H", 0.5, 0.3333, 0.2609], ["H", 0.6667, 0.6667, 0.2609], ["H", 0.8333, 0.0, 0.2609], ["H", 0.6667, 0.1667, 0.2609], ["H", 0.8333, 0.5, 0.2609], ["H", 0.0, 0.8333, 0.2609], ["H", 0.0, 0.3333, 0.2609], ["O", 0.0733, 0.5616, 0.8264], ["Y", 0.6315, 0.7821, 0.8131], ["Y", 0.8135, 0.1797, 0.8023], ["O", 0.6646, 0.3487, 0.9627], ["O", 0.2962, 0.644, 0.902], ["O", 0.6845, 0.8334, 0.643], ["Y", 0.5243, 0.3941, 0.8653], ["O", 0.8596, 0.6328, 0.7608], ["O", 0.2868, 0.0886, 0.9046], ["Y", 0.2732, 0.2733, 0.9264], ["O", 0.8375, 0.2456, 0.8538], ["O", 0.8202, 0.6507, 0.644], ["O", 0.1989, 0.2, 0.6959], ["O", 0.831, 0.7689, 0.8215], ["Y", 0.5147, 0.1582, 0.93], ["O", 0.1754, 0.3463, 0.9627], ["O", 0.0543, 0.2506, 0.8205], ["Y", 0.8918, 0.6065, 0.8113], ["Y", 0.098, 0.8202, 0.7463], ["O", 0.3475, 0.429, 0.8835], ["Y", 0.6591, 0.4639, 0.6696], ["O", 0.6154, 0.0185, 0.9119], ["Y", 0.7904, 0.765, 0.8723], ["O", 0.0968, 0.8146, 0.799], ["O", 0.6986, 0.4322, 0.7155], ["O", 0.7597, 0.9617, 0.8484], ["O", 0.0295, 0.8168, 0.699], ["O", 0.058, 0.2563, 0.9092], ["Ti", 0.4697, 0.0218, 0.743], ["Y", 0.3298, 0.6349, 0.7466], ["O", 0.7625, 0.632, 0.9123], ["O", 0.9103, 0.9555, 0.9013], ["O", 0.8342, 0.9951, 0.7005], ["O", 0.5715, 0.6098, 0.849], ["O", 0.5328, 0.9375, 0.7152], ["O", 0.1436, 0.8178, 0.9626], ["O", 0.6137, 0.2409, 0.8823], ["O", 0.2998, 0.6467, 0.9641], ["O", 0.4898, 0.4894, 0.6453], ["O", 0.5784, 0.7413, 0.8986], ["Y", 0.2813, 0.203, 0.7401], ["Ti", 0.4289, 0.6306, 0.875], ["O", 0.3441, 0.176, 0.9627], ["Y", 0.1144, 0.4717, 0.9274], ["O", 0.6754, 0.1245, 0.7569], ["Y", 0.9833, 0.8191, 0.9326], ["Y", 0.2118, 0.0157, 0.6752], ["O", 0.3466, 0.6507, 0.6992], ["O", 0.9866, 0.9956, 0.9623], ["O", 0.4514, 0.7729, 0.8436], ["O", 0.9931, 0.3749, 0.7758], ["Y", 0.2765, 0.7853, 0.8161], ["O", 0.8153, 0.9868, 0.7871], ["Y", 0.4715, 0.8009, 0.9343], ["Ti", 0.5565, 0.2322, 0.799], ["O", 0.5125, 0.5192, 0.9637], ["Y", 0.6302, 0.5731, 0.7398], ["O", 0.6648, 0.3161, 0.6418], ["Y", 0.8529, 0.8263, 0.676], ["Ti", 0.8069, 0.3738, 0.8756], ["O", 0.6426, 0.6734, 0.6977], ["Y", 0.1346, 0.6275, 0.6795], ["Y", 0.3069, 0.4361, 0.6819], ["Ti", 0.1955, 0.9685, 0.8727], ["O", 0.6675, 0.8516, 0.9627], ["O", 0.3293, 0.9389, 0.8541], ["O", 0.1869, 0.8337, 0.6453], ["O", 0.1096, 0.046, 0.8492], ["O", 0.0443, 0.8032, 0.8859], ["O", 0.2935, 0.5793, 0.7946], ["O", 0.4661, 0.2909, 0.8226], ["Y", 0.5319, 0.812, 0.6763], ["O", 0.9988, 0.5058, 0.644], ["O", 0.8487, 0.2065, 0.9647], ["Y", 0.8317, 0.0465, 0.9343], ["O", 0.0869, 0.4048, 0.6951], ["O", 0.3492, 0.1653, 0.6431], ["O", 0.8188, 0.1529, 0.6429], ["O", 0.3415, 0.6761, 0.6446], ["Y", 0.873, 0.4439, 0.7441], ["Y", 0.584, 0.0142, 0.8627], ["O", 0.5797, 0.7345, 0.7622], ["O", 0.4853, 0.9905, 0.9634], ["O", 0.3879, 0.4459, 0.7341], ["O", 0.5172, 0.3674, 0.9171], ["O", 0.7472, 0.3732, 0.7925], ["O", 0.0979, 0.0274, 0.7599], ["O", 0.3204, 0.0224, 0.7193], ["O", 0.7764, 0.507, 0.8554], ["O", 0.3569, 0.8607, 0.7659], ["Ti", 0.1167, 0.4384, 0.8067], ["O", 0.5789, 0.0864, 0.816], ["Y", 0.0126, 0.9785, 0.8042], ["Y", 0.9815, 0.1938, 0.6748], ["Y", 0.9818, 0.146, 0.8664], ["O", 0.4564, 0.1838, 0.7639], ["O", 0.1034, 0.6229, 0.7328], ["O", 0.9155, 0.44, 0.9083], ["Ti", 0.6553, 0.5091, 0.9411], ["Y", 0.7248, 0.9559, 0.7422], ["O", 0.0121, 0.0039, 0.6455], ["O", 0.1658, 0.3287, 0.6431], ["O", 0.8248, 0.6535, 0.9657]]}, "definitions": "The barrier for holes is the channel's valence edge less the insulator's, and that for electrons is the insulator's conduction edge less the channel's. By our own rule, the glass's valence edge passes over one filled level for every 20 anions, which in oxides usually puts it 0.2 to 0.7 eV under the highest, and with nitrogen can put it further. Its conduction edge passes over up to as many empty levels that are spread over fewer than ten atoms.", "run_times": ["r²SCAN and HSE06 on the channel's crystal (8 atoms): 8 s on 16 vCPUs (Intel Xeon).", "melt, quench and vibrations of the glass with PET-MAD, 6 runs (104 atoms): 2,164 to 2,673 s each on 4 vCPUs (AMD EPYC).", "r²SCAN relaxation of the glass in the DFT code, 6 runs (104 atoms): 203 to 1,506 s each on 16 vCPUs (AMD EPYC, Intel Xeon).", "levels of the glass in the DFT code, once with HSE06 and twice with dielectric-dependent PBE0, 6 runs (104 atoms): 273 to 730 s each on 16 vCPUs (AMD EPYC, Intel Xeon).", "melt and quench of the insulator on the channel with PET-MAD, 10 runs (271 atoms): 1,185 to 1,852 s each on 16 vCPUs (AMD EPYC).", "r²SCAN relaxation of the stack in the DFT code, 10 runs (367 atoms): 269 to 738 s each on 16 vCPUs (Intel Xeon)."]}